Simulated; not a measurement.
{"formula": "BiSb3Te6", "space_group": "R-3m", "property": "point defect", "of": {"defect": "Te vacancy", "site": ["Te", "18h", 0.1621, 0.8379, 0.1192]}, "method": {"name": "HSE06 supercell at one k-point, with the atoms held where r²SCAN+rVV10 left them after a search in PBEsol, and corrected for its size", "program": "VASP 6.6.1, with our DFT code for the band gap and the permittivities, and pydefect 0.10.1 for the correction", "known_error": "Seven anion vacancies' levels were 0.5 eV from measured ones on average."}, "notes": ["The study in r²SCAN has these doubts. A charge more negative than −2 would be unusual for this defect, and isn't counted. Its last electrons may be trapped on the host's atoms beside it. Whether a charge more negative than −2 is stable isn't known, since that turns on an energy that this method can't give. The hybrid ran only on its structures, so a level beside a charge of −3 isn't settled here either.", "The remaining notes are on the crystal's structure and ground state.", "The ground state's band edges weren't searched for again with spin–orbit coupling, so its gap with that may be too wide. The ground state's two gaps alone don't show whether spin–orbit coupling has inverted the bands.", "Without spin–orbit coupling, the gap in r²SCAN+rVV10 of a compound of Pb, Bi or Po can be far wider than the real one, as it is in PbTe and Bi₂Te₃.", "With spin–orbit coupling a gap in r²SCAN+rVV10 is usually too narrow, unless the bands are inverted, so it needn't be nearer the real one than the gap without."], "caution": "Some of these results are doubtful; see the notes after them.", "values": {"host_band_gap_eV": 0.52, "stable_charges": [2, -2], "further_charges_may_be_stable": true, "transition_levels": [{"charges": "+2/-2", "above_valence_band_eV": 0.22, "below_conduction_band_eV": 0.3}]}, "structure": {"cell": {"a": 8.628, "c": 31.106}, "sites": [["Bi", "6c", 0, 0, 0.3984], ["Sb", "18h", 0.1659, 0.8341, 0.9363], ["Te", "3a", 0, 0, 0], ["Te", "6c", 0, 0, 0.2162], ["Te", "9e", 0.5, 0, 0], ["Te", "18h", 0.1621, 0.8379, 0.1192]], "relaxed_in": "r²SCAN+rVV10", "starting_structure": "an ordered model of a disordered alloy, made by putting other elements into a structure from the Materials Project or the Crystallography Open Database and relaxing it with the learned potential PET-OMat"}, "ground_state": {"method": "r²SCAN+rVV10", "program": "our DFT code", "energy_above_hull_meV_per_atom": 0, "magnetic_order": "none"}, "notes_on_the_results": {"notes": ["Charges from +2 to −4 were calculated, in a supercell of 60 atoms whose images lie 11.5 Å apart. There, at one mean-value k-point, away from Γ, VASP relaxed 26 defect structures with PBEsol, and then, with r²SCAN+rVV10, the best at each charge that the defect held. A relaxation stops, often at its first step in the second functional, once it is predicted to gain under 4 meV more in the first or 8 meV in the second, and that gain is counted. One that runs out of steps may have up to 50 meV left. The size correction (after Kumagai and Oba) uses a static permittivity of 26 to 154 by axis, from our DFT code's perturbation theory with r²SCAN. That functional gives this crystal a direct gap of only 0.39 eV, so the permittivity is a rough one, from a coarse k-mesh that avoids the points of high symmetry. Of three sites it is on the one that is lowest at a charge of +2, by 0.18 and 0.20 eV in PBEsol. Its other charges were started only there, and on another site its levels may differ. Of the four sites that Te has, only three were calculated.", "VASP then ran HSE06 on seven of the defect's structures and on the perfect cell, with the atoms held. Those are the states that were stable in r²SCAN or might become so, and the hybrid hasn't tested any other charge. The valence-band top is the perfect cell's highest level, moved by r²SCAN's step from its k-point to the true top, and the gap of 0.5 eV is HSE06's by our DFT code. These values leave out spin–orbit coupling, which narrows the ground state's gap by 0.20 eV.", "As the Fermi level rises through the gap, the defect's charge seems to go from +2 to −2, then −4. (+2/−2) lies 0.22 eV above the valence-band top and 0.30 eV below the conduction-band bottom. It takes more than one electron at once (negative U), and there the charge +1 lies 0.26 eV higher, 0 lies 0.18 eV higher and −1 lies 0.22 eV higher by a hydrogen-like estimate. (−2/−4) isn't settled, and came out 0.32 eV above the valence-band top and 0.20 eV below the conduction-band bottom. It takes more than one electron at once, but there the charge −3 lies 0.01 eV higher, so near that a negative U isn't shown.", "Counting from the valence-band top, the study from r²SCAN+rVV10's energies, in the same gap, has (+2/−2) at 0.15 eV; (−2/−3) at 0.21 eV; (−3/−4) at 0.29 eV. Not all of that study's levels are settled.", "At a charge of +2, its 2 nearest Sb (at first 3.00 Å away) move about 0.25 Å outwards, and its nearest Bi (at first 3.06 Å away) moves about 0.25 Å outwards. At a charge of −2, one Bi atom nearby moves 3.5 Å, into the empty site, and then has 3 Te at 3.04 to 3.51 Å and 2 Sb at 3.11 Å. At a charge of −4, one Bi atom nearby moves 3.1 Å, into the empty site, and then has 2 Sb at 2.99 to 3.05 Å and 3 Te at 3.31 to 3.56 Å.", "That near the valence-band top, and at so high a charge, (+2/−2) may not lie in the gap at all, given the error of the correction for the cell's size. That near the conduction-band bottom, and at so high a charge, (+2/−2) and (−2/−4) may not lie in the gap at all, given the error of the correction for the cell's size.", "At a charge of −2 and −4 it has in effect become Bi on Te's site beside a vacancy of Bi. No barrier to that change was calculated, so a plain vacancy may persist, with other levels. Only the nearest neighbours are listed, so longer bonds may be left out."]}, "run_times": {"this_property": ["Our DFT code, r²SCAN single point (20 atoms, 16 k-points): 11 s on 4 vCPUs (AMD EPYC).", "Our DFT code, r²SCAN single point (20 atoms, 108 k-points): 8 s on 16 vCPUs (AMD EPYC).", "Our DFT code, r²SCAN single point with band energies, 3 runs (20 atoms, 49 k-points): from 10 s (bands at 14 k-points) to 16 s (bands at 39 k-points) on 16 vCPUs (AMD EPYC), summing to 37 s.", "Our DFT code, r²SCAN single point with band energies (20 atoms, 36 k-points, bands at 4 k-points): 14 s on 4 vCPUs (AMD EPYC).", "Our DFT code, HSE06 single point with band energies (20 atoms, 25 k-points, bands at 5 k-points): 3.6 min on 32 vCPUs (AMD EPYC).", "Our DFT code, r²SCAN DFPT permittivity and Born charges with their ground state (20 atoms, 16 k-points): 5.5 min on 16 vCPUs (AMD EPYC).", "Our DFT code, r²SCAN DFPT Γ-point phonons with their ground state (20 atoms, 16 k-points): 32 min on 16 vCPUs (AMD EPYC).", "pydefect, finite-size charge corrections, 33 runs: 2 to 4 s each on 4 vCPUs, summing to 81 s.", "Its runs, timed or not, include those on the perfect crystal, and the semilocal search for the defect's structures."]}}